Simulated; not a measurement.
{"formula": "CaMnSi", "space_group": "P4/nmm", "property": "altermagnetism and spin splitting", "method": {"name": "r²SCAN+rVV10", "program": "dft", "known_error": "Its classing of a given order agreed with a second analysis for all 137 antiferromagnets in our tests, so it is as sure as the calculated order and structure."}, "notes": ["These values belong to the calculated collinear order, which may well not be the real one, and another order would have others.", "In the calculated order, spins are opposed in all of the Mn–Mn pairs at 2.96 Å and in none at 4.18 Å. The real crystal's pattern can be another.", "The remaining notes are on the crystal's structure and ground state.", "r²SCAN+rVV10 can choose the wrong magnetic order, or give one to a crystal that really has none."], "caution": "The crystal's structure or ground state is in some doubt; see the notes after the results.", "values": {"is_altermagnet": false, "largest_spin_moment_within_a_sphere_μB": 3.72}, "measured": ["Measured: ordered moment 2.84 μB (powder, for Mn, neutron diffraction).", "Measured: ordered moment 3.3 μB (for Mn, roughly, by neutron diffraction)."], "structure": {"origin_choice": 2, "cell": {"a": 4.182, "c": 7.035}, "sites": [["Ca", "2c", 0.25, 0.25, 0.3331], ["Mn", "2a", 0.75, 0.25, 0], ["Si", "2c", 0.25, 0.25, 0.7903]], "relaxed_in": "r²SCAN+rVV10", "starting_structure": "a guess, made by putting other elements into a known structure and scaling its cell"}, "ground_state": {"method": "r²SCAN+rVV10", "program": "dft", "energy_above_hull_meV_per_atom": 0, "magnetic_order": "antiferromagnetic"}, "notes_on_the_results": {"notes": ["It isn't an altermagnet, since a translation takes one spin's atoms to the other's, which makes the two spins' bands the same at every k-point. None of the orders that were searched is one.", "The remaining notes are on the crystal's structure and ground state.", "The crystal's strongest bonds, judged by their lengths, formed layers before its relaxation, and now form a three-dimensional network.", "Calculated moments can open a gap as narrow as this crystal's in one that is really a metal, as r²SCAN's do in TaSe₂, though a real gap may also be wider."]}}